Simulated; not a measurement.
{"formula": "Na2TeI6", "space_group": "R-3", "property": "refractive index and optical absorption", "method": {"name": "r²SCAN+rVV10 by independent particles, moved to HSE06's gap, without excitons, local fields, phonons or spin–orbit coupling", "program": "dft", "known_error": "In our tests on 54 crystals with direct gaps over 1.2 eV, it missed the refractive index measured below the gap by 3% on average, while Abbe numbers were about a quarter too high, and absorption near the edge was often only half the measured."}, "notes": ["Local fields would lower the index and the absorption most for light polarised perpendicular to its layers. In our tests on four layered semiconductors, that index less the one within the layers was 0.2 to 0.6 too high, so a large birefringence may be half the real one, and a small one many times too small or of the wrong sign. If p, d or f levels of Te and I form a band edge, spin–orbit coupling mixes them, which can brighten a weak or forbidden transition, though not one that parity forbids.", "The onsets share the error of HSE06's gap. In our tests on 150 semiconductors to which it gave 1 to 4 eV, HSE06 missed the measured gap by 0.3 eV on average, and was up to about 1 eV too narrow in ionic ones.", "Coordinates of k are in the reciprocal axes of the conventional cell.", "The remaining notes are on the crystal's structure and ground state.", "The gap of a halide in r²SCAN+rVV10 is typically 25 to 35% too narrow, by our tests.", "With spin–orbit coupling a gap in r²SCAN+rVV10 is usually too narrow, so it needn't be nearer the real one than the gap without."], "caution": "Some of these results are doubtful; see the notes after them.", "values": {"refractive_index_at_long_wavelengths": 2.55, "electronic_permittivity": 6.52, "refractive_index_at_589_nm": 3.04, "refractive_index_at_589_nm_by_polarisation": {"across c": 3.02, "along c": 3.1}, "birefringence_at_long_wavelengths": 0.056, "birefringence_at_589_nm": 0.083, "abbe_number": null, "onset_of_direct_absorption_at_1_per_μm_eV": 2.68, "onset_above_band_gap_eV": 0.1, "onset_of_direct_absorption_at_10_per_μm_eV": 2.72, "direct_absorption_at_589_nm_per_μm": 0, "efficiency_of_an_ideal_solar_cell_0.5_μm_thick_by_direct_absorption_percent": 8.8}, "structure": {"cell": {"a": 7.66, "c": 20.3}, "sites": [["Na", "6c", 0, 0, 0.326], ["Te", "3a", 0, 0, 0], ["I", "18f", 0.0166, 0.3208, 0.0864]], "relaxed_in": "r²SCAN+rVV10", "starting_structure": "a calculated one, made by putting other elements into a structure from the Materials Project or the Crystallography Open Database and relaxing it with the learned potential PET-OMat"}, "ground_state": {"method": "r²SCAN+rVV10", "program": "dft", "energy_above_hull_meV_per_atom": 0, "magnetic_order": "none"}, "notes_on_the_results": {"notes": ["Every transition is moved up by 0.43 eV, which makes the least direct gap 2.68 eV, as in HSE06. The band gap in HSE06 is 2.57 eV, and without phonons nothing is absorbed between the two.", "The transition across r²SCAN+rVV10's least direct gap, at a point near k = (0.12, 0.08, 0.4), is weak: its Kane energy 2|p|²/m is 0.77 eV, as a mean over polarisations (0.82 across c and 0.66 along c). The first transition at that point whose mean Kane energy is 1 eV or more lies 0.12 eV higher. But absorption is strong just above that gap, so the transition across the least direct gap doesn't describe the edge.", "Up to 10 eV, the mean ε₂, smoothed by 0.1 eV, has peaks of 18 at 3.0 eV, 13 at 3.7 eV and 6.5 at 7.6 eV.", "The mean index rises by 0.7924 from 656 to 486 nm, for an Abbe number of 2.6, which doesn't count, since the crystal absorbs at or near those wavelengths.", "Sunlight (AM1.5G) offers 5.3 mA/cm² above the band gap of 2.57 eV, of which a film 500 nm thick on a mirror, with no reflection at its front, absorbs 4.2 by direct transitions. With only the radiative loss of a perfect absorber with that gap, a film's efficiency would be 8.8%.", "Spin–orbit coupling, which is left out, narrows the least direct gap by 0.44 eV, and may move the onsets by as much. A solar cell's efficiency could be far from this one."]}, "run_times": {"this_property": ["HSE06 single point with band energies (9 atoms, 3×3×3 k-mesh, bands at 7 k-points): 18 s on 16 vCPUs (AMD EPYC).", "r²SCAN+rVV10 single point with independent-particle optics (9 atoms, 4×4×4 k-mesh, 127 bands, k·p interpolation between the k-points): 72 s on 4 vCPUs (Intel Xeon).", "r²SCAN+rVV10 single point with independent-particle optics (9 atoms, 4×4×4 k-mesh, 1 k-point for the optics, 20 empty bands): 23 s on 4 vCPUs (AMD EPYC).", "Together these used 11 vCPU-minutes."]}}